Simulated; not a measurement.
{"formula": "KFeUS3", "space_group": "Cmcm", "property": "Bader charges", "method": {"name": "r²SCAN, with Bader's analysis of the density", "program": "our DFT code", "known_error": "In our tests on over 100 crystals, our DFT code's and VASP's mean charges of an element differed by 0.01 e in the median, and by about 0.3 e at most, in perchlorates, where our DFT code's match a calculation with all the electrons."}, "notes": ["A Bader charge is not an oxidation state: in a salt it's usually smaller, and in an alloy it also counts how the atoms share the space.", "Our own script averages the atoms' charges, and gives any maximum of the density on a bond between two like atoms of a non-metal or metalloid to those atoms.", "Electrons between the atoms, as in an electride, count as an atom's unless the density has a maximum there.", "The values leave out spin–orbit coupling.", "The remaining notes are on the crystal's structure and ground state.", "A partly filled 5f shell has several states in r²SCAN, and a calculation can end in one that is up to 0.1 eV per atom above the lowest, with another gap and another ranking of the magnetic orders.", "The ground state's moments on uranium are the spins alone, without the orbital moments that spin–orbit coupling brings. The real moments on uranium, and their order, may be quite different, or they may vanish.", "r²SCAN puts the filled 5f levels of uranium too high and the empty ones too low, which can close a gap, and then makes its magnetic order unreliable.", "Without a U, r²SCAN can turn an insulating sulfide or selenide with moments into a metal, as r²SCAN did GaV₄S₈ in our tests, though most such metals had no gap in HSE06 either.", "r²SCAN can give a metal moments that are too large, or that the real one lacks, and can choose the wrong order."], "values": {"mean_charges_e": {"K": 0.84, "Fe": 0.78, "U": 1.96, "S": -1.19}, "mean_basin_volumes_Å3": {"K": 21.3, "Fe": 12.9, "U": 19.6, "S": 30.3}}, "structure": {"cell": {"a": 3.982, "b": 14.191, "c": 10.242}, "sites": [["K", "4c", 0, 0.2558, 0.25], ["Fe", "4c", 0, 0.5262, 0.25], ["U", "4a", 0, 0, 0], ["S", "4c", 0, 0.9322, 0.25], ["S", "8f", 0, 0.3776, 0.5687]], "relaxed_in": "r²SCAN", "starting_structure": "a calculated one from the Alexandria database"}, "ground_state": {"method": "r²SCAN", "program": "our DFT code", "energy_above_hull_meV_per_atom": 0, "magnetic_order": "ferrimagnetic"}, "run_times": {"this_property": ["Our DFT code, r²SCAN single point with Bader charges (12 atoms, 320 k-points, spin-polarised): 46 s on 16 vCPUs (AMD EPYC)."]}}